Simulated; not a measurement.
{"molecule": "VO(OEt)3", "what": "How triethoxooxovanadium ionises, takes up an electron and breaks into ions, in the gas", "formula": "C6H15O4V", "ligands": {"OEt": "ethoxo"}, "about": "Each species is calculated as one molecule in vacuum, in its lowest form found. Molecules are chosen to fill series, and some have never been made.", "series": ["The ions of V(O)X3, in the gas", "Ions by the loss of O from V(O)X3, in the gas", "Ions by the loss of X from V(O)X3, in the gas"], "method": {"program": "PySCF 2.15.1, with density fitting. Our own code converges most of its orbitals, by direct minimisation, moves the atoms, and does some of its sums in a faster order.", "structures": "Relaxed in ωB97X-D3(BJ) and def2-TZVP (def2-SVP on C and H past 12 atoms), with core potentials beyond Kr, and with diffuse s and p functions for an anion. Differences of its forces gave the harmonic vibrations. Hirshfeld's charges and spins rest on spherical, spin-restricted Hartree–Fock atoms in their ground configurations, with fractional fillings.", "search": "A neutral's shapes, conformers and spins were searched with the learned potential OrbMol-v2, and then with DFT. Each ion was relaxed in its likely spins, first in def2-SVP, from the neutral's structure, from forms that the potential proposed and, with up to 8 atoms, from stretched and bent ones. It's the lowest form that any start reached, even if its bonds changed. Other isomers weren't searched for, and may lie lower.", "energies": "Differences of single points on those structures, with all electrons and scalar relativity (X2C), in x2c-TZVPPall with diffuse s, p and d functions (on H, x2c-TZVPall with a diffuse s). Each electronic state is the lowest found in ωB97X-D3(BJ), and the other methods start from it. Open shells are unrestricted, and so is a singlet where that was found to lower it. The main method is ωB97M-V, whose VV10 term is added after convergence, and B2GP-PLYP is a double hybrid. Each species has the spin that is lowest in ωB97M-V, unless all three other functionals put another lower. PBE0, and r²SCAN more so, tend to spread a hole or an extra electron too widely, which makes such ions too stable. An anion counts only if it holds its electron, in ωB97M-V and at its own structure, since the energy of one that doesn't depends on the basis.", "shared_terms": "Every method's value includes the same spin–orbit shift, from two-component X2C with Boettger's screening, in a split-valence basis, with 30% exact and 70% non-collinear Slater exchange, whose spin part is scaled where a transition metal's spin would otherwise change. In tests that scaling itself lowered a state by up to 0.14 eV (2% of an ionisation energy), and which states had it isn't recorded. The shift can also miss much of a degenerate level's lowering, which matters most in small radicals of heavy metals. Adiabatic values and thresholds are for 0 K, with the same unscaled zero-point energies. Vertical ones have none. An affinity is positive where the anion lies below the neutral.", "neutrals_whose_search_was_refined_in_PBE0-D3(BJ)_in_dft": ["VO(OEt)3", "V(OEt)3", "VO(OEt)2", "OEt"]}, "checks_against_measurements": ["On 24 measured vertical ionisation energies of transition metals' compounds (d⁰ and d¹⁰ halides and oxides, metallocenes and two carbonyls), ωB97M-V is off by a mean of 0.22 eV (2.3%), which passes the limit of 5% that was set beforehand, as do its trends. It had no case like this one, so this counts as unchecked.", "On 23 measured adiabatic ionisation energies of transition metals' compounds (small oxides, carbonyls, Cp compounds and three monofluorides), ωB97M-V is off by a mean of 0.22 eV (2.9%), which passes the limit of 5% that was set beforehand, as do its trends. It had no case like this one, so this counts as unchecked.", "On 36 measured adiabatic electron affinities of transition metals' compounds (mostly oxides and carbonyls, with only two halides), ωB97M-V is off by a mean of 0.20 eV (9.8%), which passes the limit of 12% that was set beforehand, as do its trends. It had no case like this one, so this counts as unchecked.", "On 14 measured vertical detachment energies (two thirds of them of metal halides' closed-shell anions), ωB97M-V is off by a mean of 0.13 eV (2.7%), but that is too few to judge. It gave no value for 1 more. Its mean signed error is -2.0%, and its largest is 0.22 eV. Its differences between related molecules are 17% off, and 5 of the 5 that are clearly not zero have the right sign. The other methods' mean errors are PBE0-D3(BJ) 11.1% on 14, r²SCAN-D4 15.0% on 14, B2GP-PLYP-D3(BJ) 5.4% on 14, CCSD(T) 1.2% on 14.", "On 16 measured thresholds of dissociative ionisation (of halomethanes, three hydrides and three carbonyls), ωB97M-V is off by a mean of 0.25 eV (2.1%), which passes the limit of 3% that was set beforehand, as do its trends. It had no case like this one, so this counts as unchecked.", "Vertical affinities and the other thresholds have no check of their own."], "check_of_the_search": "120 of these molecules, of up to 25 atoms, were drawn at random and calculated again from other starts, with twice the search. Of 63 main-group ones, 59 kept their ionisation energies and adiabatic affinity within 0.05 eV (about 0.5% of an ionisation energy), and in 1 a value changed by over 0.2 eV or only one search found the ion. Of 57 with a transition metal, 54 kept their ionisation energies and adiabatic affinity within 0.05 eV (about 0.5% of an ionisation energy), and in none a value changed by over 0.2 eV or only one search found the ion.", "check_in_a_second_code": "Psi4 1.11 repeated ωB97M-V's single points for 56 small molecules drawn at random, from its own first guess and with no search for the electronic state. Of 99 adiabatic ionisation energies and affinities, 88 agree within 0.02 eV (about 0.2% of an ionisation energy, or 1% of an affinity), and 9 differ by over 0.1 eV. In 8 of those Psi4's total energies are the higher, as they would be if it stopped in a higher state. The median difference is 0.3 meV. ", "doubts": ["Some of these results are doubtful; see the notes after them."], "ionisation": {"vertical_ionisation_energy": {"eV": {"ωB97M-V": 9.83, "PBE0-D3(BJ)": 9.37, "r²SCAN-D4": 9.02, "B2GP-PLYP-D3(BJ)": 9.95}, "agreement": "They agree on its sign, and span 0.93 eV (9% of ωB97M-V's).", "of_which_eV": {"spin–orbit": 0.0}}, "adiabatic_ionisation_energy": {"eV": {"ωB97M-V": 9.21, "PBE0-D3(BJ)": 9.05, "r²SCAN-D4": 8.93, "B2GP-PLYP-D3(BJ)": 9.17}, "agreement": "They agree on its sign, and span 0.28 eV (3% of ωB97M-V's).", "of_which_eV": {"zero-point": -0.1, "spin–orbit": 0.0}}, "the_ion's_relaxation_from_the_neutral's_structure_in_ωB97M-V_eV": -0.52, "the_orbital_that_is_emptied_in_ωB97M-V": {"percent_on": {"O 2p": 79, "C 2p": 13, "H 1s": 6}, "rms_radius_Å": 2.3, "without_that_electron_it_is_a": "doublet"}}, "attachment": {"vertical_electron_affinity": {"eV": {"ωB97M-V": 0.54, "PBE0-D3(BJ)": 0.34, "r²SCAN-D4": 0.09, "B2GP-PLYP-D3(BJ)": -0.35}, "agreement": "They disagree on its sign, and span 0.89 eV (165% of ωB97M-V's).", "of_which_eV": {"spin–orbit": 0.0}}, "adiabatic_electron_affinity": {"eV": {"ωB97M-V": 1.64, "PBE0-D3(BJ)": 1.41, "r²SCAN-D4": 1.01, "B2GP-PLYP-D3(BJ)": 0.84}, "agreement": "They agree on its sign, and span 0.80 eV (49% of ωB97M-V's).", "of_which_eV": {"zero-point": 0.09, "spin–orbit": 0.0}}, "anion's_vertical_detachment_energy": {"eV": {"ωB97M-V": 2.67, "PBE0-D3(BJ)": 2.41, "r²SCAN-D4": 1.86, "B2GP-PLYP-D3(BJ)": 1.61}, "agreement": "They agree on its sign, and span 1.06 eV (40% of ωB97M-V's).", "of_which_eV": {"spin–orbit": 0.0}}, "the_ion's_relaxation_from_the_neutral's_structure_in_ωB97M-V_eV": -1.01, "the_extra_electron's_orbital_in_the_relaxed_anion_in_ωB97M-V": {"percent_on": {"V 3d": 78, "O 2p": 14, "beyond the free atoms' filled and partly filled shells": 5}, "rms_radius_Å": 1.2, "without_that_electron_it_is_a": "singlet"}}, "breaking": {"a_threshold_is": "The least energy that an electron has to bring, for two parts at rest in their lowest forms. An ion can appear later than that, since no barrier or rate of breaking is calculated, and attachment happens only at the molecule's resonances, which aren't calculated either. A negative threshold means that the step gives out energy. To break a bond into neutrals or an ion pair, an electron usually has to excite the molecule first, which can take several eV more than the energy given. Only the breaks that are listed were calculated, and another, such as one within a ligand or the loss of H2 or HX, may need less.", "breaks": [{"parts": [{"species": "V(OEt)3", "name": "triethoxovanadium", "spins": {"V(OEt)3": "triplet", "V(OEt)3⁺": "doublet", "V(OEt)3⁻": "quartet"}, "in_ωB97M-V_eV": {"adiabatic ionisation energy": 6.58, "adiabatic electron affinity": 0.87}}, {"species": "O", "name": "oxygen atom", "spins": {"O": "triplet", "O⁺": "quartet", "O⁻": "doublet"}, "in_ωB97M-V_eV": {"adiabatic ionisation energy": 13.79, "adiabatic electron affinity": 1.47}}], "thresholds": [{"bond dissociation energy at 0 K": "VO(OEt)3 → V(OEt)3 + O", "eV": {"ωB97M-V": 5.81, "PBE0-D3(BJ)": 5.91, "r²SCAN-D4": 6.83, "B2GP-PLYP-D3(BJ)": 7.02}, "agreement": "They agree on its sign, and span 1.21 eV (21% of ωB97M-V's).", "of_which_eV": {"zero-point": -0.15, "spin–orbit": 0.0}}, {"dissociative ionisation": "e⁻ + VO(OEt)3 → V(OEt)3⁺ + O + 2 e⁻", "eV": {"ωB97M-V": 12.39, "PBE0-D3(BJ)": 12.31, "r²SCAN-D4": 12.8, "B2GP-PLYP-D3(BJ)": 13.04}, "agreement": "They agree on its sign, and span 0.73 eV (6% of ωB97M-V's).", "of_which_eV": {"zero-point": -0.11, "spin–orbit": 0.0}, "dissociation_energy_of_VO(OEt)3⁺_into_these_in_ωB97M-V_eV": 3.18}, {"dissociative ionisation": "e⁻ + VO(OEt)3 → V(OEt)3 + O⁺ + 2 e⁻", "eV": {"ωB97M-V": 19.6, "PBE0-D3(BJ)": 19.74, "r²SCAN-D4": 20.52, "B2GP-PLYP-D3(BJ)": 20.67}, "agreement": "They agree on its sign, and span 1.07 eV (5% of ωB97M-V's).", "of_which_eV": {"zero-point": -0.15, "spin–orbit": 0.0}, "dissociation_energy_of_VO(OEt)3⁺_into_these_in_ωB97M-V_eV": 10.39}, {"dissociative attachment": "e⁻ + VO(OEt)3 → V(OEt)3⁻ + O", "eV": {"ωB97M-V": 4.94, "PBE0-D3(BJ)": 5.11, "r²SCAN-D4": 6.19, "B2GP-PLYP-D3(BJ)": 6.29}, "agreement": "They agree on its sign, and span 1.35 eV (27% of ωB97M-V's).", "of_which_eV": {"zero-point": -0.25, "spin–orbit": 0.0}, "dissociation_energy_of_VO(OEt)3⁻_into_these_in_ωB97M-V_eV": 6.58}, {"dissociative attachment": "e⁻ + VO(OEt)3 → V(OEt)3 + O⁻", "eV": {"ωB97M-V": 4.34, "PBE0-D3(BJ)": 4.54, "r²SCAN-D4": 5.34, "B2GP-PLYP-D3(BJ)": 5.65}, "agreement": "They agree on its sign, and span 1.31 eV (30% of ωB97M-V's).", "of_which_eV": {"zero-point": -0.15, "spin–orbit": 0.0}, "dissociation_energy_of_VO(OEt)3⁻_into_these_in_ωB97M-V_eV": 5.98}, {"ion pair": "e⁻ + VO(OEt)3 → V(OEt)3⁺ + O⁻ + e⁻", "eV": {"ωB97M-V": 10.92, "PBE0-D3(BJ)": 10.94, "r²SCAN-D4": 11.31, "B2GP-PLYP-D3(BJ)": 11.66}, "agreement": "They agree on its sign, and span 0.74 eV (7% of ωB97M-V's).", "of_which_eV": {"zero-point": -0.11, "spin–orbit": 0.0}}]}, {"parts": [{"species": "VO(OEt)2", "name": "diethoxooxovanadium", "spins": {"VO(OEt)2": "doublet", "VO(OEt)2⁺": "singlet", "VO(OEt)2⁻": "triplet"}, "in_ωB97M-V_eV": {"adiabatic ionisation energy": 8.11, "adiabatic electron affinity": 1.3}}, {"species": "OEt", "name": "ethoxyl radical", "spins": {"OEt": "doublet", "OEt⁺": "singlet", "OEt⁻": "singlet"}, "in_ωB97M-V_eV": {"adiabatic ionisation energy, to OEt⁺ (rearranged)": 6.28, "adiabatic electron affinity": 1.55}, "notes": ["OEt⁺ has 1 stretched or broken C–H bond (1.89 Å) and 1 new O–H contact at a bonding distance (0.98 Å).", "In the search's def2-SVP, the lowest form with the neutral's bonds is a triplet 3.9 eV higher, which may not be a minimum."]}], "thresholds": [{"bond dissociation energy at 0 K": "VO(OEt)3 → VO(OEt)2 + OEt", "eV": {"ωB97M-V": 3.38, "PBE0-D3(BJ)": 3.42, "r²SCAN-D4": 3.77, "B2GP-PLYP-D3(BJ)": 4.1}, "agreement": "They agree on its sign, and span 0.72 eV (21% of ωB97M-V's).", "of_which_eV": {"zero-point": -0.21, "spin–orbit": 0.0}}, {"dissociative ionisation": "e⁻ + VO(OEt)3 → VO(OEt)2⁺ + OEt + 2 e⁻", "eV": {"ωB97M-V": 11.5, "PBE0-D3(BJ)": 11.37, "r²SCAN-D4": 11.37, "B2GP-PLYP-D3(BJ)": 11.38}, "agreement": "They agree on its sign, and span 0.13 eV (1% of ωB97M-V's).", "of_which_eV": {"zero-point": -0.18, "spin–orbit": 0.0}, "dissociation_energy_of_VO(OEt)3⁺_into_these_in_ωB97M-V_eV": 2.29}, {"dissociative ionisation": "e⁻ + VO(OEt)3 → VO(OEt)2 + OEt⁺ (rearranged) + 2 e⁻", "eV": {"ωB97M-V": 9.66, "PBE0-D3(BJ)": 9.83, "r²SCAN-D4": 10.21, "B2GP-PLYP-D3(BJ)": 10.38}, "agreement": "They agree on its sign, and span 0.72 eV (7% of ωB97M-V's).", "of_which_eV": {"zero-point": -0.09, "spin–orbit": 0.0}, "dissociation_energy_of_VO(OEt)3⁺_into_these_in_ωB97M-V_eV": 0.45}, {"dissociative attachment": "e⁻ + VO(OEt)3 → VO(OEt)2⁻ + OEt", "eV": {"ωB97M-V": 2.08, "PBE0-D3(BJ)": 2.22, "r²SCAN-D4": 2.85, "B2GP-PLYP-D3(BJ)": 3.24}, "agreement": "They agree on its sign, and span 1.16 eV (56% of ωB97M-V's).", "of_which_eV": {"zero-point": -0.3, "spin–orbit": 0.0}, "dissociation_energy_of_VO(OEt)3⁻_into_these_in_ωB97M-V_eV": 3.73}, {"dissociative attachment": "e⁻ + VO(OEt)3 → VO(OEt)2 + OEt⁻", "eV": {"ωB97M-V": 1.84, "PBE0-D3(BJ)": 1.96, "r²SCAN-D4": 2.27, "B2GP-PLYP-D3(BJ)": 2.49}, "agreement": "They agree on its sign, and span 0.65 eV (35% of ωB97M-V's).", "of_which_eV": {"zero-point": -0.2, "spin–orbit": 0.0}, "dissociation_energy_of_VO(OEt)3⁻_into_these_in_ωB97M-V_eV": 3.48}, {"ion pair": "e⁻ + VO(OEt)3 → VO(OEt)2⁻ + OEt⁺ (rearranged) + e⁻", "eV": {"ωB97M-V": 8.36, "PBE0-D3(BJ)": 8.62, "r²SCAN-D4": 9.29, "B2GP-PLYP-D3(BJ)": 9.52}, "agreement": "They agree on its sign, and span 1.16 eV (14% of ωB97M-V's).", "of_which_eV": {"zero-point": -0.18, "spin–orbit": 0.0}}]}], "notes": ["In ωB97M-V the lowest dissociative ionisation here is e⁻ + VO(OEt)3 → VO(OEt)2 + OEt⁺ (rearranged) + 2 e⁻, at 9.66 eV. It's the lowest in the other methods too.", "Of the thresholds given, the lowest whose ion keeps its own bonds is e⁻ + VO(OEt)3 → VO(OEt)2⁺ + OEt + 2 e⁻, at 11.50 eV.", "In ωB97M-V the lowest dissociative attachment here is e⁻ + VO(OEt)3 → VO(OEt)2 + OEt⁻, at 1.84 eV. It's the lowest in the other methods too."]}, "structures": [{"species": "VO(OEt)3", "spin": "singlet", "in_ωB97X-D3(BJ)": {"parts": [{"part": "V", "count": 1, "Hirshfeld_charge_e": 0.6}, {"part": "O", "count": 1, "distances_Å": {"V–O": 1.561}, "Hirshfeld_charge_e": -0.31}, {"part": "OEt", "count": 3, "distances_Å": {"V–O": 1.759}, "Hirshfeld_charge_e": -0.1}], "angles_degrees": {"O–V–O": [108, 109, 110, 111]}, "zero_point_energy_eV": 5.907, "atoms_Å": "V 0.000 0.000 0.000; O 1.276 -0.317 -0.842; C 0.354 -3.501 0.304; C -0.727 -2.754 -0.460; O -0.963 -1.468 0.095; H 0.084 -3.589 1.368; H 0.485 -4.514 -0.109; H 1.316 -2.971 0.225; H -1.684 -3.303 -0.420; H -0.446 -2.648 -1.522; C -1.336 0.734 -3.138; C -0.787 1.743 -2.143; O -0.906 1.268 -0.810; H -0.752 -0.200 -3.104; H -1.281 1.135 -4.163; H -2.387 0.498 -2.910; H -1.347 2.692 -2.200; H 0.274 1.962 -2.357; C 1.979 -0.768 3.000; C 1.758 0.526 2.235; O 0.489 0.529 1.598; H 2.948 -0.742 3.525; H 1.980 -1.629 2.315; H 1.182 -0.918 3.745; H 2.548 0.671 1.477; H 1.782 1.392 2.918"}}, {"species": "VO(OEt)3⁺", "spin": "doublet", "⟨S²⟩_in_ωB97M-V": 0.76, "starts_relaxed": {"by the learned potential": 40, "by DFT": 3}, "in_ωB97X-D3(BJ)": {"parts": [{"part": "V", "count": 1, "Hirshfeld_charge_e": 0.66, "Hirshfeld_spin": -0.03}, {"part": "O", "count": 1, "distances_Å": {"V–O": 1.547}, "Hirshfeld_charge_e": -0.24, "Hirshfeld_spin": 0.04}, {"part": "OEt", "count": 1, "distances_Å": {"V–O": 1.709}, "Hirshfeld_charge_e": 0.06, "Hirshfeld_spin": 0.04}, {"part": "OEt", "count": 1, "distances_Å": {"V–O": 1.984}, "Hirshfeld_charge_e": 0.44, "Hirshfeld_spin": 0.95}, {"part": "OEt", "count": 1, "distances_Å": {"V–O": 1.701}, "Hirshfeld_charge_e": 0.07, "Hirshfeld_spin": 0.0}], "angles_degrees": {"O–V–O": [105, 109, 110, 113]}, "zero_point_energy_eV": 5.81, "atoms_Å": "V 0.000 0.000 0.000; O 1.279 -0.287 -0.821; C -0.331 -3.615 0.300; C -1.026 -2.661 -0.650; O -1.062 -1.336 -0.079; H -0.841 -3.637 1.274; H -0.348 -4.630 -0.124; H 0.721 -3.325 0.448; H -2.077 -2.943 -0.817; H -0.511 -2.602 -1.623; C -1.227 0.469 -3.078; C -1.289 1.680 -2.183; O -0.854 1.549 -0.898; H -0.194 0.097 -3.166; H -1.584 0.733 -4.084; H -1.870 -0.334 -2.686; H -2.298 2.166 -2.107; H -0.718 2.572 -2.568; C 2.032 -0.797 2.894; C 1.614 0.561 2.371; O 0.401 0.440 1.593; H 2.929 -0.686 3.522; H 2.281 -1.480 2.066; H 1.235 -1.245 3.506; H 2.386 1.013 1.729; H 1.372 1.260 3.185"}}, {"species": "VO(OEt)3⁻", "spin": "doublet", "⟨S²⟩_in_ωB97M-V": 0.76, "starts_relaxed": {"by the learned potential": 40, "by DFT": 3}, "in_ωB97X-D3(BJ)": {"parts": [{"part": "V", "count": 1, "Hirshfeld_charge_e": 0.48, "Hirshfeld_spin": 0.95}, {"part": "O", "count": 1, "distances_Å": {"V–O": 1.603}, "Hirshfeld_charge_e": -0.46, "Hirshfeld_spin": -0.05}, {"part": "OEt", "count": 1, "distances_Å": {"V–O": 1.871}, "Hirshfeld_charge_e": -0.36, "Hirshfeld_spin": 0.04}, {"part": "OEt", "count": 1, "distances_Å": {"V–O": 1.884}, "Hirshfeld_charge_e": -0.33, "Hirshfeld_spin": 0.05}, {"part": "OEt", "count": 1, "distances_Å": {"V–O": 1.856}, "Hirshfeld_charge_e": -0.32, "Hirshfeld_spin": 0.01}], "angles_degrees": {"O–V–O": [98, 106, 109, 114, 118]}, "zero_point_energy_eV": 5.815, "atoms_Å": "V 0.000 0.000 0.000; O 1.498 0.192 -0.539; C -2.773 -2.384 -0.230; C -1.283 -2.563 -0.522; O -0.487 -1.778 0.315; H -3.061 -1.339 -0.424; H -3.389 -3.043 -0.869; H -2.989 -2.620 0.826; H -1.102 -2.317 -1.588; H -1.010 -3.633 -0.388; C -1.706 2.734 -1.357; C -1.144 1.535 -2.126; O -1.209 0.344 -1.403; H -2.759 2.551 -1.080; H -1.659 3.655 -1.965; H -1.138 2.894 -0.427; H -0.097 1.759 -2.424; H -1.720 1.418 -3.070; C -2.064 0.000 3.021; C -1.881 1.009 1.889; O -0.556 1.034 1.438; H -3.113 -0.026 3.368; H -1.417 0.261 3.875; H -1.780 -1.003 2.667; H -2.171 2.022 2.242; H -2.577 0.756 1.062"}}], "notes_on_the_results": {"doubts": ["OEt keeps 1 imaginary mode, of up to 64i cm⁻¹, which pushing the atoms that way didn't remove.", "In the reference determinant of B2GP-PLYP-D3(BJ), VO(OEt)3⁺ at the neutral's structure is a mixture of spins (⟨S²⟩ is 1.00, against 0.75 for a pure doublet), which makes B2GP-PLYP-D3(BJ) less sure."]}, "run_times": ["ωB97X-D3(BJ) relaxations of a neutral species, with its vibrations, and its single points in four functionals and with spin–orbit coupling, and its ions at that structure, its Hartree–Fock orbitals and its dipole in small fields, in PySCF, 2 runs (25 to 26 atoms): 2,151 to 4,434 s each on 16 vCPUs (AMD EPYC).", "search over the ions' shapes, conformers and spins, with the learned potential OrbMol-v2, 4 runs (8 to 26 atoms): 68 to 259 s each on 4 vCPUs (AMD EPYC, Intel Xeon).", "ωB97X-D3(BJ) relaxations of a cation, with its vibrations, and its single points in four functionals and with spin–orbit coupling, in PySCF, 2 runs (25 to 26 atoms): 2,128 to 2,497 s each on 16 vCPUs (AMD EPYC, Intel Xeon).", "ωB97X-D3(BJ) relaxations of an anion, with its vibrations, and its single points in four functionals and with spin–orbit coupling, in PySCF, 2 runs (25 to 26 atoms): 2,998 to 4,655 s each on 16 vCPUs (Intel Xeon).", "ωB97X-D3(BJ) relaxations of a neutral species, with its vibrations, and its single points in four functionals and with spin–orbit coupling, and its ions at that structure, its Hartree–Fock orbitals and its dipole in small fields, in PySCF, 2 runs (1 to 8 atoms): 36 to 363 s each on 4 vCPUs (AMD EPYC).", "ωB97X-D3(BJ) relaxations of a cation, with its vibrations, and its single points in four functionals and with spin–orbit coupling, in PySCF, 2 runs (1 to 8 atoms): 7 to 271 s each on 4 vCPUs (AMD EPYC).", "ωB97X-D3(BJ) relaxations of an anion, with its vibrations, and its single points in four functionals and with spin–orbit coupling, in PySCF, 2 runs (1 to 8 atoms): 10 to 289 s each on 4 vCPUs (AMD EPYC).", "ωB97X-D3(BJ) relaxations of a neutral species, with its vibrations, and its single points in four functionals and with spin–orbit coupling, and its ions at that structure, its Hartree–Fock orbitals and its dipole in small fields, in PySCF (18 atoms): 2,354 s on 8 vCPUs (AMD EPYC).", "ωB97X-D3(BJ) relaxations of a cation, with its vibrations, and its single points in four functionals and with spin–orbit coupling, in PySCF (18 atoms): 1,074 s on 8 vCPUs (AMD EPYC).", "ωB97X-D3(BJ) relaxations of an anion, with its vibrations, and its single points in four functionals and with spin–orbit coupling, in PySCF (18 atoms): 2,268 s on 8 vCPUs (AMD EPYC)."]}